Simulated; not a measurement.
{"what": "Modifying a surface, as before an etch: added HBr, on bare α-Al₂O₃(1-102)", "coverage": "2 HBr molecules in the cell, which is 1.6 per nm², or 2/5 for each (1×1) cell of the unreconstructed face", "series": "The coverage changes, through 1, 2, 5, 8, 10 and 15 in the cell.", "method": "Plane-wave PAW DFT in our DFT code, with a smooth cutoff centred on 570 eV, a Γ-centred 2×2 mesh, a dipole correction, and Gaussian smearing of 0.02 eV, extrapolated to zero. Slabs and gases were relaxed in r²SCAN+rVV10. RPBE, rev-vdW-DF2 and HSE06 are single points on the r²SCAN+rVV10 structures and lattice, and of those only rev-vdW-DF2 has dispersion. The cell keeps the untreated lattice, so a modified layer can be strained. Energies have no zero-point, thermal or spin–orbit terms, and none is a barrier. Each slab's energy had a search for lower electronic states, spin-polarised ones included (a lighter one in HSE06). Each gas is the lowest of a few shapes, in each functional's own lowest spin, which needn't be the measured ground state.", "starting_surface": "Al₆₀O₉₀, over 121.7 Å². The slab was cut from the bulk crystal, with 3 layers of five planes, of which the lowest is held. Its back is bare and relaxed.", "search": "Basin hopping with short anneals, on the learned potentials PET-MAD-XS and PET-MAD-S (1.6), which have no spin, tried 5,266 structures, with the added atoms on the surface, in its bonds and beneath it. The lowest structures with other added elements were also tried here, first on a learned potential. The surface's own atoms could move, but none was added or lost. A structure didn't count if a molecule had come off (but for a hydride that hydrogen bonds hold), if two like added atoms had bonded, if one lay among the held atoms, or if it stood over 6 Å above the starting top. DFT calculated 16 of them and relaxed 14, with PET-MAD-S choosing the optimiser's steps. The lowest in this cell needn't be the real surface's form, nor one that it can reach.", "known_errors": "This surface's values haven't been checked against measurements. On elemental metals, r²SCAN+rVV10 overbound 14 measured adatoms by a mean 12% of their bonds (0.41 eV), and RPBE erred by 5%. Against nine measured enthalpies of reactions among main-group gases, the bare electronic energies were off by a mean 2% (0.16 eV) in r²SCAN+rVV10, 8% in RPBE, 5% in rev-vdW-DF2 and 2% in HSE06. Against four of tungsten's fluorides, which also lack spin–orbit coupling, r²SCAN+rVV10 overbound by a mean 7% (0.9 eV). Removal energies haven't been checked against measurements, and aren't etch rates. They can jump by several eV between coverages, with how well the hole heals. Of about 1,600 whose remaining atoms another calculation also reached, a fifth were over 10% lower with the rest in its lowest known form. RPBE's removal energies can be far below the others'. In one test each on Si, TiN and HfO₂, relaxing the slabs in RPBE at its own volume raised them by 1, 5 and 19% (up to 0.65 eV), which closed under a fifth of that difference. A second search, twice as hard and from another seed, ended over 0.05 eV a cell above or below the first in 3 of 78 plain overlayers, and in 33 of 76 rebuilt layers. Those 33 differed by a median 3% of the mean reaction energy (0.04 eV), and four by over 10%. On the same structures and one k-point, VASP differed from our DFT code by a mean 0.7% in both 173 reaction energies (0.01 eV) and 100 removal energies (0.03 eV).", "lowest_structure_in_r²SCAN+rVV10": "The added atoms lie on the surface, and break none of its back bonds. Still whole: 0 of the 2 HBr.", "reaction_energies_eV (negative is downhill)": [{"reaction": "HBr(g) → HBr(surface, split or whole)", "mean_from_the_starting_surface": {"r²SCAN+rVV10": -2.07, "RPBE": -1.41, "rev-vdW-DF2": -1.87, "HSE06": -1.77}, "methods_on_its_sign": "they agree", "mean_from_1_to_2_in_the_cell": {"r²SCAN+rVV10": -2.09, "RPBE": -1.4, "rev-vdW-DF2": -1.89, "HSE06": -1.78}}], "taking_off_an_atom": {"about": "The energy to take one atom of the surface into the gas, alone or with ligands from within 5 Å. PET-MAD-S ranked up to 12 unlike atoms that have enough within that reach, mostly with only their own and the nearest others, and DFT relaxed what the easiest of those left behind. That had no further search, so each value is an upper bound on its reaction's energy in this cell. A lone atom was taken from a modified site. Bonds and moves are net changes, since a like atom can drop into the hole. Only these products were tried.", "from_this_surface": [{"leaves_as": "H₂O(g)", "its_unpaired_electrons_in_r²SCAN+rVV10": 0, "energy_eV": {"r²SCAN+rVV10": 3.0, "RPBE": 2.16, "rev-vdW-DF2": 2.75, "HSE06": 2.66}, "methods_on_the_sign": "they agree", "bonds_cut": {"Al–O": 3, "O–H": 2}, "net_bonds_gained_by_the_rest": {"Al–Br": 1}, "its_ligands": "It had none of its 2 ligands, and took 2 from other atoms.", "atoms_tried": 6, "largest_move_of_the_rest_Å": 2.67}]}, "the_modified_layer": {"about": "All in r²SCAN+rVV10, as means over each group. For the surface's own atoms, two numbers are the values before and after the modification. Bonds are judged by distance. A back bond joins two of the starting surface's atoms, other than H and terminal groups, and counts as broken once it's 25% longer or another atom has gone into it. ICOHP (more negative for a stronger covalent bond, and not a bond energy) and the bond order ICOBI come from our DFT code's own, still provisional projection, and compare only between bonds of the same elements. Bader's charges are left out where their basins are in doubt. Löwdin's depend on the projection, and show only trends.", "added_atoms": [{"atoms": "2 Br, bonded to 1 Al", "height_over_those_Å": 2.19, "Bader_charge_e": -0.78, "Löwdin_charge_e": -0.3, "Br–Al": {"length_Å": 2.399, "ICOHP_eV": -5.61, "ICOBI": 0.68}}, {"atoms": "2 H, bonded to 1 O", "height_over_those_Å": 0.75, "Bader_charge_e": 0.61, "Löwdin_charge_e": 0.37, "H–O": {"length_Å": 0.994, "ICOHP_eV": -8.54, "ICOBI": 0.69}}], "lowest_and_highest_added_atom_over_the_starting_top_Å": [0.83, 2.09], "mean_distance_to_the_nearest_like_added_atom_Å": {"Br": 4.78, "H": 4.79}, "the_surface's_atoms": [{"atoms": "2 Al, bonded to 1 Br of the added atoms", "rise_Å": 0.3, "Bader_charge_e": [2.58, 2.57], "change_of_Löwdin_charge_e": -0.19, "back_bonds_an_atom": {"before": 5.0, "kept": 5.0}, "kept_back_bonds": {"to": "O", "length_Å": [1.869, 1.962], "ICOHP_eV": [-5.0, -4.14], "ICOBI": [0.459, 0.376]}}, {"atoms": "2 O, bonded to 1 H of the added atoms", "rise_Å": 0.09, "Bader_charge_e": [-1.7, -1.55], "change_of_Löwdin_charge_e": 0.16, "back_bonds_an_atom": {"before": 3.0, "kept": 3.0}, "kept_back_bonds": {"to": "Al", "length_Å": [1.845, 1.972], "ICOHP_eV": [-5.51, -4.02], "ICOBI": [0.502, 0.349]}}], "broken_back_bonds_in_the_cell": 0}, "levels_eV": {"about": "The edges are the highest filled and lowest empty levels on the mesh, from the vacuum over the top face. The whole slab's are often states of its untreated back, so the upper half's take only levels with a third or more of their weight above about the starting slab's middle, and can jump by 1 eV or more as a level crosses that share. They are a thin slab's, which may be surface states, and aren't the bulk's ionisation energy or electron affinity.", "edges": {"r²SCAN+rVV10": {"before": {"whole_slab": [-6.56, -1.76], "upper_half": [-6.56, -1.76]}, "after": {"whole_slab": [-7.32, -2.7], "upper_half": [-7.32, -2.42]}}, "HSE06": {"before": {"whole_slab": [-7.35, -1.57], "upper_half": [-7.35, -1.57]}, "after": {"whole_slab": [-7.85, -2.55], "upper_half": [-7.85, -2.22]}}}, "rise_of_the_vacuum_level_over_the_held_atoms'_potential": {"r²SCAN+rVV10": 0.99, "RPBE": 0.98, "rev-vdW-DF2": 0.92, "HSE06": 1.03}}, "other_structures": {"others_that_r²SCAN+rVV10_relaxed_to_within_0.01_to_0.2_eV_a_cell": 4}, "structure": {"about": "Relaxed in r²SCAN+rVV10, in Cartesian Å, and without its 80 deepest atoms.", "cell": [[10.798, 0.0, 0.0], [0.674, 11.272, 0.0], [0.0, 0.0, 28.0]], "added": ["Br 10.72 2.93 13.09", "Br 4.10 0.61 13.06", "H 1.59 2.38 11.84", "H 5.78 0.07 11.83"], "others": ["O 6.44 0.19 11.10", "O 2.23 2.46 11.08", "O 8.30 2.07 11.00", "O 2.39 11.08 10.99", "O 6.61 8.85 10.99", "O 8.80 4.74 10.99", "O 4.64 6.99 10.99", "O 11.23 9.23 10.98", "O 4.15 4.32 10.97", "O 10.78 6.58 10.97", "Al 9.74 3.23 10.92", "Al 3.19 0.86 10.85", "Al 0.67 11.00 10.61", "Al 4.87 8.75 10.60", "Al 9.05 6.49 10.60", "Al 1.33 7.76 10.58", "Al 5.51 5.50 10.58", "Al 6.61 2.07 10.56", "Al 2.43 4.33 10.56", "Al 8.00 9.93 10.54", "O 10.59 1.52 10.09", "O 4.76 1.77 10.09", "O 9.56 10.82 10.08", "O 0.59 4.03 10.07", "O 2.97 8.57 10.07", "O 7.15 6.30 10.07", "O 6.38 3.82 10.06", "O 4.67 10.54 10.06", "O 2.21 6.08 10.05", "O 8.83 8.30 10.05", "Al 8.82 1.30 9.34", "Al 7.93 4.60 9.32", "Al 2.84 10.29 9.32", "Al 4.59 3.48 9.31", "Al 0.40 5.73 9.31", "Al 3.70 6.91 9.30", "Al 7.01 7.97 9.29", "Al 10.33 9.14 9.29", "Al 1.24 2.34 9.28", "Al 5.41 0.13 9.22", "O 2.40 0.94 8.91", "O 6.95 1.33 8.90", "O 2.78 3.58 8.89", "O 9.00 3.17 8.88", "O 7.23 9.98 8.86", "O 1.02 10.39 8.86", "O 5.22 8.14 8.86", "O 9.40 5.87 8.86", "O 4.79 5.45 8.85", "O 0.62 7.70 8.85", "O 5.28 3.21 7.59", "O 7.29 5.05 7.59", "O 3.52 10.00 7.59", "O 9.45 0.97 7.58", "O 1.10 5.47 7.58", "O 7.70 7.74 7.58", "O 9.71 9.56 7.58", "O 3.10 7.31 7.58", "O 0.67 2.79 7.57", "O 4.84 0.55 7.55", "Al 9.65 2.90 7.21", "Al 3.02 0.65 7.21", "Al 2.17 4.01 7.20", "Al 5.48 5.15 7.20", "Al 8.78 6.27 7.19", "Al 11.20 10.79 7.19", "Al 6.36 1.77 7.19", "Al 1.29 7.41 7.19", "Al 4.59 8.54 7.19", "Al 7.90 9.66 7.18"]}, "run_times": ["r²SCAN+rVV10 relaxation of the starting surface in our DFT code, with other functionals' single points (150 atoms): 1,498 s on 16 vCPUs (Intel Xeon).", "r²SCAN+rVV10 relaxations of a gas in our DFT code, with other functionals' single points, 2 runs (2 to 3 atoms): 320 to 800 s each on 8 vCPUs (AMD EPYC).", "relaxations with the treatment undone, on the learned potential PET-MAD-S (1.6): 73 s on 16 vCPUs (AMD EPYC 9755).", "HSE06 single points in our DFT code, from r²SCAN+rVV10's states (150 atoms): 586 s on 32 vCPUs (Intel Xeon).", "basin hopping on the learned potentials PET-MAD-XS and PET-MAD-S (1.6), 2 runs (154 atoms): 2,190 to 2,646 s each on 16 vCPUs (AMD EPYC).", "r²SCAN+rVV10 relaxations of a coverage's candidates in our DFT code, with other functionals' single points (154 atoms): 1,513 s on 16 vCPUs (AMD EPYC).", "relaxations with a learned potential, and not DFT (154 atoms): 2 s on one shared H100.", "r²SCAN+rVV10 relaxations of the surfaces that products leave behind, in our DFT code, with other functionals' single points (151 atoms): 445 s on 16 vCPUs (AMD EPYC).", "HSE06 single points in our DFT code, from r²SCAN+rVV10's states (154 atoms): 61 s on one H100."]}